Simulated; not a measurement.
{"formula": "SbAsS3", "space_group": "Pnma", "property": "Seebeck coefficient against doping and temperature", "of": {"carriers": "holes"}, "method": {"name": "Boltzmann equation at a constant relaxation time, on r²SCAN's bands with spin–orbit coupling and without rVV10", "program": "The DFT code and BoltzTraP2 26.3.1", "known_error": "In our only tests with gaps over 1 eV in r²SCAN, on three oxides and TiCoSb, whose gaps reach 2.2 eV, it fell short of all 14 measured coefficients, typically by a third. Our checks add no k-points between the lines that a note describes, so a value can occasionally be off by several times what they show, above all where many bands cross near an edge, as in a supercell."}, "notes": ["Each mass is that of one parabolic band with as many holes and the same conductivity or Seebeck coefficient.", "The values without an axis are for grains of all orientations side by side.", "While one sign of carrier conducts, the coefficient depends on how the relaxation time changes with energy, and not on its length. The second set of values has scattering in proportion to the density of states, which in doped crystals missed measurements by more, nearly always falling short, and sometimes had the wrong sign.", "The highest power factor is sought among the dopings of 10¹⁷ to 10²¹ per cm³ that give the coefficient the carriers' own sign, and leave the Fermi level within 0.5 eV of the gap.", "Doping only moves the Fermi level in the static crystal's bands, which is crude at 10²¹ per cm³. Phonon drag and polarons are left out, and whether the crystal can be so doped or so heated isn't calculated.", "The remaining notes are on the crystal's structure and ground state.", "The gap in r²SCAN+rVV10 is typically 20 to 30% too narrow, by our tests."], "structure": {"cell": {"a": 11.289, "b": 3.71, "c": 11.301}, "sites": [["Sb", "4c", 0.175, 0.25, 0.025], ["As", "4c", 0.0451, 0.25, 0.6256], ["S", "4c", 0.1185, 0.25, 0.4399], ["S", "4c", 0.3207, 0.25, 0.196], ["S", "4c", 0.4353, 0.25, 0.6268]], "relaxed_in": "r²SCAN+rVV10", "starting_structure": "a calculated one from the Alexandria database"}, "values": {"net_doping_per_cm3": [1e+18, 1e+19, 1e+20, 1e+21], "seebeck_coefficient_microvolt_per_K": {"300 K": [610, 413, 226, 77], "600 K": [706, 508, 312, 129], "900 K": [750, 555, 358, 168]}, "seebeck_coefficient_with_scattering_by_density_of_states_microvolt_per_K": {"300 K": [533, 336, 151, 43], "600 K": [643, 445, 252, 94], "900 K": [695, 507, 312, 135]}, "seebeck_coefficient_by_axis_microvolt_per_K": {"a": {"300 K": [624, 426, 238, 66], "600 K": [700, 502, 305, 113], "900 K": [742, 545, 348, 156]}, "b": {"300 K": [601, 404, 218, 90], "600 K": [712, 514, 319, 144], "900 K": [759, 567, 370, 181]}, "c": {"300 K": [611, 414, 225, 72], "600 K": [701, 503, 307, 123], "900 K": [742, 546, 348, 156]}}, "conductivity_over_relaxation_time_1e18_per_ohm_m_s": {"300 K": [0.027, 0.27, 2.5, 18], "600 K": [0.019, 0.19, 1.9, 15], "900 K": [0.015, 0.15, 1.5, 13]}, "conductivity_over_relaxation_time_by_axis_1e18_per_ohm_m_s": {"a": {"300 K": [0.024, 0.24, 2.3, 18], "600 K": [0.018, 0.17, 1.7, 14], "900 K": [0.014, 0.14, 1.3, 11]}, "b": {"300 K": [0.035, 0.35, 3.2, 22], "600 K": [0.025, 0.25, 2.4, 20], "900 K": [0.021, 0.21, 2.0, 19]}, "c": {"300 K": [0.022, 0.21, 2.0, 14], "600 K": [0.015, 0.15, 1.5, 12], "900 K": [0.012, 0.12, 1.2, 10]}}, "undoped_seebeck_coefficient_microvolt_per_K": {"900 K": -440}, "undoped_seebeck_coefficient_with_scattering_by_density_of_states_microvolt_per_K": {"900 K": -700}, "undoped_seebeck_coefficient_by_axis_microvolt_per_K": {"a": {"900 K": -138}, "b": {"900 K": -619}, "c": {"900 K": null}}, "undoped_conductivity_over_relaxation_time_1e18_per_ohm_m_s": {"900 K": 0.0014}, "undoped_conductivity_over_relaxation_time_by_axis_1e18_per_ohm_m_s": {"a": {"900 K": 0.00079}, "b": {"900 K": 0.0028}, "c": {"900 K": 0.00063}}, "undoped_carriers_of_each_sign_per_cm3": {"900 K": 2.5e+16}, "fermi_level_below_the_valence_band_top_eV": {"300 K": [-0.12, -0.06, 0.01, 0.11], "600 K": [-0.3, -0.18, -0.06, 0.09], "900 K": [-0.51, -0.33, -0.15, 0.05]}, "conductivity_mass_in_electron_masses": {"300 K": [1.1, 1.1, 1.1, 1.6], "600 K": [1.5, 1.5, 1.5, 1.9], "900 K": [1.8, 1.8, 1.9, 2.1]}, "seebeck_mass_in_electron_masses": {"300 K": [2.5, 2.5, 2.6, 2.7], "600 K": [2.6, 2.6, 2.6, 2.5], "900 K": [2.5, 2.5, 2.5, 2.4]}, "highest_power_factor_over_relaxation_time_1e10_W_per_m_K2_s": {"300 K": 15, "600 K": 28, "900 K": 38}, "doping_at_that_power_factor_per_cm3": {"300 K": 3e+20, "600 K": 5e+20, "900 K": 9e+20}, "seebeck_coefficient_at_that_power_factor_microvolt_per_K": {"300 K": 147, "600 K": 175, "900 K": 177}, "gap_of_these_bands_eV": 1.48}, "ground_state": {"method": "r²SCAN+rVV10", "program": "dft", "energy_above_hull_meV_per_atom": 36, "magnetic_order": "none"}, "notes_on_the_results": {"notes": ["The bands have a gap of 1.48 eV, against a gap of 1.52 eV without spin–orbit coupling.", "Within 0.3 eV of their top, the valence bands have maxima at a point near k = (0, 0.11, 0.5) (2 valleys, shared by 2 bands) and at a point near k = (0, 0.28, 0) (2 valleys, 0.16 eV lower). Here k is in the reciprocal axes of the conventional cell. Valleys with a barrier of under 15 meV between them count as one. Where two bands cross, the interpolation can make the crossing look like a valley.", "The sums count the calculated bands' states within 1.2 eV of the band edges, with BoltzTraP2's limit on the Fermi function's argument (fd._FD_XMAX) set to 60. For the second set, our script finds the mean squared velocity at each energy in bins of 0.005 meV, on up to eight randomly shifted k-meshes.", "BoltzTraP2 interpolated the bands from 358 k-points that symmetry leaves distinct, and misses further points near the edges by about 1 meV. The crystal's lattice planes lie up to 11.3 Å apart, so each k-point near a band edge was put on a line of 12 across the zone, at right angles to those planes. As a check, the sums were repeated with lines of half as many, and with a Fourier series that is smoother from one line to the next, each time with other random shifts. That changes the given tables of Seebeck coefficients and conductivities by 3% or less, with a coefficient's size taken as at least 86 μV/K and at most 500. Any that it changes by over 5%, or doesn't give, is null, as is an axis's coefficient wherever its conductivity is. So is any mass or power factor that rests on one, or itself changes by over 10%, or whose best doping isn't settled.", "At 900 K and light doping, the undoped crystal's own electrons and holes shrink the second set's values. Those values then hang on the gap.", "The undoped values hang on the gap, and the coefficient above all on the assumption that electrons and holes have the same relaxation time. At 900 K they hold only for a perfect crystal, since a real one's defects can outnumber so few carriers. At 300 and 600 K so few carriers cross the gap that they aren't given."]}, "run_times": {"this_property": ["r²SCAN single point, 2 runs (20 atoms): 13 s (24 k-points) and 22 s (90 k-points) on 4 vCPUs (AMD EPYC).", "r²SCAN single point with band energies, 2 runs (20 atoms, 24 k-points): 7 s (bands at 20 k-points) and 13 s (bands at 59 k-points) on 16 vCPUs (AMD EPYC).", "r²SCAN single point with band energies (20 atoms, 24 k-points, bands at 10 k-points): 14 s on 4 vCPUs (AMD EPYC).", "r²SCAN+SOC single point with band energies, 3 runs (20 atoms, 24 k-points): from 25 s (bands at 24 k-points) to 64 s (bands at 108 k-points) on 16 vCPUs, summing to 2.5 min.", "r²SCAN+SOC single point with band energies (20 atoms, 24 k-points, bands at 159 k-points): 3.9 min on 16 vCPUs (Intel Xeon).", "BoltzTraP2, band interpolation and Boltzmann transport, 3 runs (20 atoms, 20 bands): from 13 s (269 irreducible k-points) to 18 s (358 irreducible k-points) on 4 vCPUs (AMD EPYC), summing to 48 s.", "BoltzTraP2, band interpolation and search for valleys (20 atoms, 20 bands, 205 irreducible k-points): 2 s on 4 vCPUs (AMD EPYC).", "Together these used 1.9 vCPU-hours."]}}